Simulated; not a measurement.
{"formula": "Sr2PuO5", "space_group": "C2/c", "property": "relaxed structure and formation energy", "method": {"name": "r²SCAN", "program": "dft", "known_error": "On compounds of Pa to Cm in our tests, with or without rVV10, it missed over 50 measured formation enthalpies by 0.07 to 0.08 eV per atom and 147 volumes by 2.2% on average."}, "notes": ["A learned potential took the relaxation's first steps, and DFT finished it. No distortion of lower symmetry was looked for, except any that an order of spins or orbitals brings, so the crystal may be unstable against one.", "The values with spin–orbit coupling rest on a further run, with no atom moved and the spins started along c. All the others leave it out. With Pa to Cm we haven't tested the coupling's effect on the formation energy against measurement, and it can differ much between functionals and between programs.", "The hull is built from a list of measured and predicted phases of these elements, in the same method. Most of those were relaxed by a learned potential and then loosely by DFT, which in a few left the potential's cell as it was.", "In our tests the cohesive energies of Th to Cm missed by up to 1 eV per atom.", "The density takes Pu's mass number as 244.", "A label such as O1 counts that element's sites, in the structure's order.", "A partly filled 5f shell has several states in r²SCAN, and a calculation can end in one that is up to 0.1 eV per atom above the lowest, with another gap and another ranking of the magnetic orders.", "The moments on plutonium are the spins alone, without the orbital moment, which opposes the spin and is usually as large or larger. The real moments on plutonium, and their order, may be quite different, or they may vanish.", "Plutonium has no stable isotope, so this crystal is radioactive.", "Its gap is called direct or indirect in the zone of the magnetic cell, which is twice as large as the crystal's primitive cell and folds its bands. r²SCAN puts the filled 5f levels of plutonium too high and the empty ones too low, so the real gap may be much wider than r²SCAN's, as it was by 1.5 to 2 eV in our tests of three dioxides.", "With spin–orbit coupling a gap in r²SCAN is usually too narrow, so it needn't be nearer the real one than the gap without.", "r²SCAN can choose the wrong magnetic order, or give one to a crystal that really has none."], "caution": "Some of these results are doubtful; see the notes after them.", "structure": {"cell": {"a": 11.718, "b": 5.67, "c": 8.163, "beta": 109.46}, "sites": [["Sr", "8f", 0.1688, 0.461, 0.3334], ["Pu", "4a", 0, 0, 0], ["O", "4e", 0, 0.1477, 0.25], ["O", "8f", 0.1316, 0.2206, 0.0262], ["O", "8f", 0.1365, 0.2459, 0.6014]], "relaxed_in": "r²SCAN", "before_relaxation": {"source": "a calculated one from the Alexandria database", "space_group": "C2/c", "cell": {"a": 11.833, "b": 5.73, "c": 8.198, "beta": 109.64}, "sites": [["Sr", "8f", 0.1692, 0.4617, 0.3328], ["Pu", "4a", 0, 0, 0], ["O", "4e", 0, 0.1407, 0.25], ["O", "8f", 0.1299, 0.2255, 0.0255], ["O", "8f", 0.137, 0.2441, 0.6012]]}}, "values": {"formation_energy_eV_per_atom": -3.075, "energy_above_hull_meV_per_atom": 0, "cohesive_energy_eV_per_atom": 5.7, "band_gap_eV": 0.95, "gap_is_direct": true, "least_direct_gap_eV": 0.95, "density_g_per_cm3": 6.49, "volume_Å3_per_atom": 15.98, "magnetic_order": "antiferromagnetic", "kind_of_order_is_decided_in_this_method": false, "net_moment_μB_per_formula_unit": 0.0, "formation_energy_with_spin_orbit_eV_per_atom": -3.137, "band_gap_with_spin_orbit_eV": 0.84, "dimensions_of_bonding": 3, "is_polar": false, "nearest_neighbours_Å": {"Pu–O": 1.94, "Sr–O": 2.45}, "neighbours": {"Sr": "7 O at 2.45 to 2.76 Å", "Pu": "6 O (2 at 1.94, 2 at 2.07 and 2 at 2.21 Å) [PuO₆ octahedron, uneven bonds, angles 83 to 97°]", "O1": "2 Pu at 2.21 Å (135° apart) and 2 Sr at 2.58 Å", "O2": "1 Pu at 1.94 Å and 3 Sr (1 at 2.53, 1 at 2.68 and 1 at 2.76 Å)", "O3": "1 Pu at 2.07 Å and 3 Sr (1 at 2.45, 1 at 2.46 and 1 at 2.64 Å)"}, "shortest_distances_of_other_pairs_Å": {"Sr–Sr": 3.65, "Sr–Pu": 3.67}, "lowest_mixture_of_other_formulas": [{"formula": "Sr3PuO6", "space_group": "R-3", "share_of_atoms": 0.625, "formation_energy_eV_per_atom": -3.073, "structure_is_from": "Alexandria"}, {"formula": "SrPuO4", "space_group": "Pbcm", "share_of_atoms": 0.375, "formation_energy_eV_per_atom": -3.02, "structure_is_by_analogy": true}], "energy_above_that_mixture_meV_per_atom": -22}, "notes_on_the_results": {"notes": ["Through its 7 O, Sr shares edges with 6 Sr and 3 Pu, and corners with 1 Sr and 2 Pu. Through its 6 O, Pu shares edges with 6 Sr, and corners with 4 Sr and 2 Pu (Pu–O–Pu 135°).", "The formation energy is relative to fcc Sr (ferromagnetic in r²SCAN, unlike the real metal; the moments lower that metal by about 8 meV per Sr atom), distorted δ-Pu (not its usual form, antiferromagnetic in r²SCAN, unlike the real metal) and O₂ molecules.", "Another structure of this formula, one built by analogy with a form of Sr₂UO₅, in space group P2_1/c, lies 3 meV per atom above the crystal, which counts as a tie, and has nearly the same volume.", "The magnetic order is undecided, since the lowest states are too close to rank with confidence.", "The gap depends on the order: in r²SCAN and on the same k-points, another state, with a net moment of 2.0 μB per formula unit, has a gap that is 0.11 eV narrower.", "Its band edges weren't searched for again with spin–orbit coupling, so its gap with that may be too wide."]}, "run_times": {"relaxation_and_ground_state": ["The learned potential PET-OMat, first guess at the structure, which DFT may not use (16 atoms): 13 s on 4 vCPUs (Intel Xeon).", "r²SCAN single point, 2 runs (16 atoms): 11 s (72 k-points, light settings) and 51 s (36 k-points, spin-polarised) on 4 vCPUs (Intel Xeon).", "r²SCAN single point, 25 runs (spin-polarised): from 14 s (16 atoms, 72 k-points, light settings) to 3.2 min (32 atoms, 54 k-points, light settings) on 16 vCPUs, summing to 28 min.", "r²SCAN relaxation (16 atoms, 72 k-points, spin-polarised, 7 steps): 65 s on 16 vCPUs (AMD EPYC).", "r²SCAN single point with band energies, 3 runs (32 atoms, spin-polarised): from 76 s (24 k-points, bands at 14 k-points) to 9.4 min (120 k-points, bands at 154 k-points) on 16 vCPUs, summing to 13 min.", "r²SCAN+SOC single point with band energies (32 atoms, 24 k-points, bands at 14 k-points): 6.3 min on 16 vCPUs (AMD EPYC).", "Together these used 13 vCPU-hours."]}}